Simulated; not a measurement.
{"formula": "BaTeO3", "space_group": "P2_1", "property": "electric field gradients and quadrupole couplings", "method": {"name": "r²SCAN", "program": "dft", "known_error": "In our tests on 74 crystals, 83 quadrupole couplings of various elements lay typically 10% from the measured ones, and within 25% four times in five, though small ones can be far off."}, "notes": ["The gradients are for atoms at rest. Vzz is the tensor's principal value of largest size. A coupling is the size of eQVzz/h, for the isotope's tabulated quadrupole moment Q (Stone, IAEA, INDC(NDS)-0833, 2021). A site's number counts its element's sites in the structure's order.", "Spin–orbit coupling is left out, which can move the gradients at and beside Te. In our tests it moved some heavy elements' by next to nothing, and Bi's in Bi₂Se₃ by over half.", "The remaining notes are on the crystal's structure and ground state.", "The gap in r²SCAN is typically 20 to 30% too narrow, by our tests."], "structure": {"cell": {"a": 9.607, "b": 6.196, "c": 12.447, "beta": 108.26}, "sites": [["Ba", "2a", 0.0057, 0.0025, 0.3658], ["Ba", "2a", 0.0181, 0.5337, 0.1185], ["Ba", "2a", 0.3044, 0.5, 0.4511], ["Te", "2a", 0.219, 0.0044, 0.6649], ["Te", "2a", 0.2793, 0.5933, 0.957], ["Te", "2a", 0.3268, 0.0354, 0.2577], ["O", "2a", 0.0355, 0.057, 0.6819], ["O", "2a", 0.1563, 0.3624, 0.9583], ["O", "2a", 0.1706, 0.7772, 0.5611], ["O", "2a", 0.1821, 0.2382, 0.2559], ["O", "2a", 0.1906, 0.7906, 0.0279], ["O", "2a", 0.1945, 0.2275, 0.5573], ["O", "2a", 0.1995, 0.6849, 0.8078], ["O", "2a", 0.228, 0.7968, 0.2902], ["O", "2a", 0.447, 0.1061, 0.4032]], "relaxed_in": "r²SCAN", "starting_structure": "a calculated one from the Alexandria database"}, "values": {"sites": {"Ba1": {"Vzz_1e21_V_per_m2": -7.46, "asymmetry": 0.63, "isotope": "137Ba", "quadrupole_coupling_size_MHz": 42.6, "highest_NQR_line_MHz": 22.7}, "Ba2": {"Vzz_1e21_V_per_m2": -4.43, "asymmetry": 0.25, "isotope": "137Ba", "quadrupole_coupling_size_MHz": 25.3, "highest_NQR_line_MHz": 12.8}, "Ba3": {"Vzz_1e21_V_per_m2": 9.63, "asymmetry": 0.28, "isotope": "137Ba", "quadrupole_coupling_size_MHz": 54.9, "highest_NQR_line_MHz": 27.8}, "Te1": {"Vzz_1e21_V_per_m2": -45.4, "asymmetry": 0.2}, "Te2": {"Vzz_1e21_V_per_m2": -41.8, "asymmetry": 0.03}, "Te3": {"Vzz_1e21_V_per_m2": -44.0, "asymmetry": 0.04}, "O1": {"Vzz_1e21_V_per_m2": 11.2, "asymmetry": 0.33, "Vzz_axis": "towards a neighbouring Te", "isotope": "17O", "quadrupole_coupling_size_MHz": 6.92, "highest_NQR_line_MHz": 2.03}, "O2": {"Vzz_1e21_V_per_m2": 10.3, "asymmetry": 0.21, "Vzz_axis": "towards a neighbouring Te", "isotope": "17O", "quadrupole_coupling_size_MHz": 6.36, "highest_NQR_line_MHz": 1.89}, "O3": {"Vzz_1e21_V_per_m2": 11.1, "asymmetry": 0.13, "Vzz_axis": "towards a neighbouring Te", "isotope": "17O", "quadrupole_coupling_size_MHz": 6.84, "highest_NQR_line_MHz": 2.05}, "O4": {"Vzz_1e21_V_per_m2": 10.2, "asymmetry": 0.11, "Vzz_axis": "towards a neighbouring Te", "isotope": "17O", "quadrupole_coupling_size_MHz": 6.34, "highest_NQR_line_MHz": 1.9}, "O5": {"Vzz_1e21_V_per_m2": 10.6, "asymmetry": 0.08, "Vzz_axis": "towards a neighbouring Te", "isotope": "17O", "quadrupole_coupling_size_MHz": 6.55, "highest_NQR_line_MHz": 1.96}, "O6": {"Vzz_1e21_V_per_m2": 9.33, "asymmetry": 0.23, "Vzz_axis": "towards a neighbouring Te", "isotope": "17O", "quadrupole_coupling_size_MHz": 5.78, "highest_NQR_line_MHz": 1.71}, "O7": {"Vzz_1e21_V_per_m2": 10.6, "asymmetry": 0.2, "Vzz_axis": "towards a neighbouring Te", "isotope": "17O", "quadrupole_coupling_size_MHz": 6.56, "highest_NQR_line_MHz": 1.95}, "O8": {"Vzz_1e21_V_per_m2": 10.4, "asymmetry": 0.17, "Vzz_axis": "towards a neighbouring Te", "isotope": "17O", "quadrupole_coupling_size_MHz": 6.43, "highest_NQR_line_MHz": 1.92}, "O9": {"Vzz_1e21_V_per_m2": 9.74, "asymmetry": 0.27, "Vzz_axis": "towards a neighbouring Te", "isotope": "17O", "quadrupole_coupling_size_MHz": 6.03, "highest_NQR_line_MHz": 1.78}}}, "ground_state": {"method": "r²SCAN", "program": "dft", "energy_above_hull_meV_per_atom": 21, "magnetic_order": "none"}, "notes_on_the_results": {"notes": ["By Löwdin's projections, O1's p orbital along the axis of Vzz holds 1.45 electrons, and the two across it 1.77 each on average; O3's p orbital along the axis of Vzz holds 1.46 electrons, and the two across it 1.78 each on average; O7's p orbital along the axis of Vzz holds 1.47 electrons, and the two across it 1.79 each on average. These counts move charge from anions to cations, so they compare only between sites with like neighbours, and to about 0.03 electron. In our tests such counts followed large changes of a gradient, but not always those of about 10%.", "The remaining notes are on the crystal's structure and ground state.", "The crystal lies 21 meV per atom above another structure of this formula, a measured one (COD 1524714) in space group P2_1/m."]}, "run_times": {"this_property": ["r²SCAN single point with electric field gradients (30 atoms, 60 k-points): 34 s on 16 vCPUs (Intel Xeon).", "r²SCAN single point (30 atoms, 60 k-points): 44 s on 16 vCPUs (AMD EPYC).", "Together these used 21 vCPU-minutes."]}}